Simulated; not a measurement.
{"formula": "BiCu6Se6", "space_group": "Pnma", "property": "Bader charges", "method": {"name": "r²SCAN, with Bader's analysis of the density", "program": "our DFT code", "known_error": "In our tests on over 100 crystals, our DFT code's and VASP's mean charges of an element differed by 0.01 e in the median, and by about 0.3 e at most, in perchlorates, where our DFT code's match a calculation with all the electrons."}, "notes": ["Sites are numbered by element in the order of the structure's list, and are given only where an element's atoms differ by 0.05 e or more.", "A Bader charge is not an oxidation state: in a salt it's usually smaller, and in an alloy it also counts how the atoms share the space.", "Our own script averages the atoms' charges, and gives any maximum of the density on a bond between two like atoms of a non-metal or metalloid to those atoms.", "Electrons between the atoms, as in an electride, count as an atom's unless the density has a maximum there.", "The values leave out spin–orbit coupling."], "values": {"mean_charges_e": {"Bi": 1.06, "Cu": 0.41, "Se": -0.59}, "charges_of_unlike_sites_e": {"Cu1": 0.44, "Cu2": 0.42, "Cu3": 0.37, "Cu4": 0.4, "Cu5": 0.4, "Cu6": 0.42, "Se1": -0.66, "Se2": -0.48, "Se3": -0.67, "Se4": -0.39, "Se5": -0.69, "Se6": -0.63}, "mean_basin_volumes_Å3": {"Bi": 25.4, "Cu": 13.7, "Se": 25.3}}, "structure": {"cell": {"a": 9.625, "b": 3.984, "c": 27.059}, "sites": [["Bi", "4c", 0.1021, 0.25, 0.1402], ["Cu", "4c", 0.0294, 0.25, 0.6151], ["Cu", "4c", 0.0728, 0.25, 0.523], ["Cu", "4c", 0.0826, 0.25, 0.9935], ["Cu", "4c", 0.1614, 0.25, 0.7606], ["Cu", "4c", 0.1738, 0.25, 0.287], ["Cu", "4c", 0.278, 0.25, 0.4454], ["Se", "4c", 0.0243, 0.25, 0.435], ["Se", "4c", 0.1388, 0.25, 0.8999], ["Se", "4c", 0.2146, 0.25, 0.6729], ["Se", "4c", 0.3211, 0.25, 0.8329], ["Se", "4c", 0.3324, 0.25, 0.5341], ["Se", "4c", 0.4808, 0.25, 0.2684]], "relaxed_in": "r²SCAN", "starting_structure": "a calculated one from the Materials Project"}, "ground_state": {"method": "r²SCAN", "program": "our DFT code", "energy_above_hull_meV_per_atom": 28, "magnetic_order": "none"}, "notes_on_the_results": {"notes": ["The remaining notes are on the crystal's structure and ground state.", "The ground state's Fermi level lies about 0.5 eV below a gap of about 0.3 eV, with 4 holes between them for every 52 atoms."]}, "run_times": {"this_property": ["Our DFT code, r²SCAN single point with Bader charges (52 atoms, 84 k-points): 6.1 min on 16 vCPUs (Intel Xeon)."]}}